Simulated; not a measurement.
{"step": "CH2* + O* → CH* + OH*", "face": "Ru(10-11)", "about": "Part of a network of reactions for the thermal atomic layer deposition of Ru on itself. The slab was cut from the crystal at rev-vdW-DF2's lattice (a = 2.711, c = 4.276 Å), and is 6.5 Å thick, with its lowest 50% of atoms held. In rev-vdW-DF2 its surface energy is 10% above that of the lowest face that was tried, (0001). In rev-vdW-DF2's tests of this slab with Cl, CO and an adatom, a finer k-mesh than the energies' moved an energy of adsorption by up to 0.02 eV (1.0%), a wider cell (where the site was the same) by 0.008 eV (0.4%), and more held layers by 0.09 eV (4.8%), where the percentages are of those energies' mean size.", "method": "Plane-wave PAW DFT in our DFT code. rev-vdW-DF2 made the structures and vibrations, from starts that learned potentials proposed, and r²SCAN+rVV10, optB88-vdW and RPBE are single points on those structures. optB88-vdW is close kin to rev-vdW-DF2, so their agreement shows little, and RPBE has no dispersion, so it binds large fragments too weakly. A star marks what is adsorbed. Each fragment is alone in its cell on a clean face, where a film that grows is crowded and rough. Energies are electronic, with no zero-point energy unless they say so. The slab is Ru56, with its lowest 28 atoms held, in a cell of 0.93 nm² by 22.5 Å, with a dipole correction. Its k-mesh is 2×2 shifted for structures and 3×3 for energies, which are extrapolated from a Gaussian smearing of 0.2 eV. Each energy had a search for lower electronic states. rev-vdW-DF2's also tested for a magnet, and the other methods have spin only where it found one. Wavenumbers are with the slab held still, so by the reduced mass the stretch of a bond to one of its atoms is too low, by up to about half where that atom is much the lighter. Reactants and products are each at their lowest found, and apart, from runs that aren't among those timed here. Atoms count as bonded within 1.22 times the sum of their covalent radii plus 0.1 Å, and hollows of different stacking aren't told apart.", "search": "The learned potential PET-MAD began 18 scans and 40 guesses with the bonds half made, and refined the lowest, which it also tried at 24 other places. Another learned potential climbed from 32 copies of the lowest tops. DFT tried 2 of the lowest paths, and a lower one may exist. Moves between sites and conformers are taken to be faster than the step. One calculator jumped between all these structures, which is the likely cause of any warning on its trajectory's energy.", "known_errors": ["Against 15 barriers of small molecules on Ru, Rh, Ir and NiAl, derived from measurements (three are those of functionals that match molecular beams, one of them RPBE), the mean absolute error was 0.41 eV (46% of the mean size) in rev-vdW-DF2, 0.50 (55%) in r²SCAN+rVV10, 0.35 (39%) in optB88-vdW and 0.16 (18%) in RPBE. On average rev-vdW-DF2 put the 7 from the gas 0.56 eV (77%) too low, the 5 splittings on the surface 0.29 eV (31%) too low and the 3 recombinations 0.28 eV (22%) too high. In rev-vdW-DF2, 29 differences between them of over 0.2 eV (0.87 on average) were 58% off, and 86% had the right sign. So rev-vdW-DF2 missed our pass mark (0.2 eV and 25%, with differences under 50% off and 85% right in sign). RPBE met it. Trends between faces are barely tested. No measured case had a halogen, a precursor or a large ligand, or was on Mo or a silicide.", "A random 162 steps were searched again on PET-MAD alone, about three times as hard and from another seed. In rev-vdW-DF2 its top was over 0.1 eV lower (about 14% of a typical barrier) in 24, and that much higher in 11. Only 10 of the lower ones were converged saddles that lead to the products, and those were at most 0.5 eV lower.", "As a test of the program alone, VASP made r²SCAN+rVV10 single points on the same structures for 1099 steps of smaller fragments without spin. Its barriers differed from our DFT code's by a mean 0.004 eV (0.6% of their mean size), and by at most 0.03."], "outcome": "The top is a saddle that was converged on DFT's forces, with a negative curvature along its mode. DFT relaxations from its two sides gave the structures before and after it. Those could stop at 0.05 eV/Å, so either may be a shelf and no true minimum.", "top_above_the_reactants_eV": {"rev-vdW-DF2": 1.05, "r²SCAN+rVV10": 1.13, "optB88-vdW": 1.06, "RPBE": 1.11, "range": "0.08 eV, 7% of their mean size (0.08 eV without RPBE)"}, "reaction_energy_eV": {"rev-vdW-DF2": -0.33, "r²SCAN+rVV10": -0.41, "optB88-vdW": -0.31, "RPBE": -0.24, "range": "0.17 eV, 53% of their mean size (0.10 eV without RPBE)", "signs": "agree"}, "rates": {"about": "By transition-state theory, at kT/h over the highest in free energy of the top and the two sides, with no tunnelling, diffusion or count of equivalent paths. Where two fragments meet, a constant is per site, and is to be multiplied by both coverages. The adsorbate's atoms vibrate harmonically on a rigid slab, with imaginary modes and those under 50 cm⁻¹ raised to that, which understates the entropy of what is loosely bound.", "°C": [200, 300, 400], "forward": {"rev-vdW-DF2_zero_point_change_to_the_top_eV": -0.12, "rev-vdW-DF2_prefactor_over_the_top_at_300_°C_per_s": "9.7e+12", "log10_rate_constant_per_s": {"rev-vdW-DF2": [3.1, 4.9, 6.1], "r²SCAN+rVV10": [2.2, 4.2, 5.5], "optB88-vdW": [3.0, 4.8, 6.0], "RPBE": [2.4, 4.3, 5.6], "range": [0.9, 0.7, 0.6], "range_without_RPBE": [0.9, 0.7, 0.6]}}, "backward": {"rev-vdW-DF2_zero_point_change_to_the_top_eV": -0.16, "rev-vdW-DF2_prefactor_over_the_top_at_300_°C_per_s": "6.0e+12", "log10_rate_constant_per_s": {"rev-vdW-DF2": [-0.2, 2.1, 3.7], "r²SCAN+rVV10": [-1.9, 0.7, 2.5], "optB88-vdW": [-0.1, 2.2, 3.8], "RPBE": [0.1, 2.3, 3.9], "range": [2.0, 1.6, 1.4], "range_without_RPBE": [1.8, 1.5, 1.3]}}}, "in_rev-vdW-DF2": {"apart": {"CH2*": "C to 3 Ru; H to 1 Ru", "O*": "O to 3 Ru", "CH*": "C to 4 Ru", "OH*": "O to 3 Ru"}, "along_the_path": {"before": {"eV_against_the_top_on_the_structures_mesh": -0.87, "parting_C1–H3_Å": 1.22, "forming_H3–O4_Å": 3.63, "bonded": "C to 3 Ru; H to 1 Ru; O to 3 Ru"}, "top": {"eV_against_the_top_on_the_structures_mesh": 0.0, "parting_C1–H3_Å": 1.35, "forming_H3–O4_Å": 1.39, "bonded": "C to 3 Ru; O to 2 Ru"}, "after": {"eV_against_the_top_on_the_structures_mesh": -0.75, "parting_C1–H3_Å": 2.28, "forming_H3–O4_Å": 0.98, "bonded": "C to 3 Ru; O to 2 Ru"}}, "at_the_top": {"bonds_to_the_slab_Å": {"C1–Ru(s)": [2.08, 2.1, 2.1], "O4–Ru(s)": [1.97, 1.97]}, "own_bonds_Å": {"C1–H2": 1.1, "C1–H3": 1.35}, "bader_charge_e": -1.13, "bader_charges_e": {"C1": -0.69, "H2": 0.08, "H3": 0.36, "O4": -0.88}, "work_function_eV": {"clean": 5.2, "with_it": 5.16}, "d_band_centre_of_the_bonded_atoms_when_clean_eV": -1.38, "largest_move_of_a_slab_atom_Å": 0.11, "wavenumbers_cm-1": "1346i 252 282 359 459 491 551 573 659 784 1170 2952", "structure_Å": "C1 0.00 0.00 1.22; H2 0.26 0.00 2.30; H3 -1.35 0.00 1.32; O4 -2.73 -0.01 1.38; Ru(s) -0.51 1.37 -0.28; Ru(s) -0.51 -1.38 -0.27; Ru(s) 1.71 -0.01 0.04; Ru(s) -3.17 1.42 0.08; Ru(s) -3.17 -1.43 0.08"}}, "run_times": ["a search for a fragment's poses with the learned potential PET-MAD (59 atoms): 152 s on 16 vCPUs (Intel Xeon).", "a search for a step's saddles with the learned potential PET-MAD (60 atoms): 1,250 s on 16 vCPUs (Intel Xeon).", "rev-vdW-DF2 search for a saddle and its ends in our DFT code, with the learned potential PET-MAD choosing the steps (60 atoms): 1,292 s on 16 vCPUs (AMD EPYC).", "rev-vdW-DF2 relaxation of a slab in our DFT code (56 atoms): 27 s on 16 vCPUs (AMD EPYC).", "rev-vdW-DF2 single point on a slab in our DFT code, with a search for lower electronic states, 3 runs (56 to 60 atoms): 19 to 942 s each on 16 vCPUs (AMD EPYC, Intel Xeon).", "r²SCAN+rVV10 single point on a slab in our DFT code, with a search for lower electronic states, 2 runs (56 to 60 atoms): 134 to 260 s each on 16 vCPUs (AMD EPYC, Intel Xeon).", "optB88-vdW single point on a slab in our DFT code, with a search for lower electronic states, 2 runs (56 to 60 atoms): 45 to 107 s each on 16 vCPUs (AMD EPYC, Intel Xeon).", "RPBE single point on a slab in our DFT code, with a search for lower electronic states, 2 runs (56 to 60 atoms): 51 to 65 s each on 16 vCPUs (Intel Xeon).", "searches for saddles and their ends with a learned potential, and not DFT (60 atoms): 28 s on one shared H100.", "rev-vdW-DF2 force constants of an adsorbate by finite differences in our DFT code (60 atoms): 262 s on 16 vCPUs (AMD EPYC)."]}